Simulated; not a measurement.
{"formula": "SrAl2Te4", "space_group": "I4/m", "property": "electric field gradients and quadrupole couplings", "method": {"name": "r²SCAN+rVV10", "program": "dft", "known_error": "In our tests on 74 crystals, 83 quadrupole couplings of various elements lay typically 10% from the measured ones, and within 25% four times in five, though small ones can be far off."}, "notes": ["The gradients are for atoms at rest. Vzz is the tensor's principal value of largest size. A coupling is the size of eQVzz/h, for the isotope's tabulated quadrupole moment Q (Stone, IAEA, INDC(NDS)-0833, 2021).", "Spin–orbit coupling is left out, which can move the gradients at and beside Te. In our tests it moved some heavy elements' by next to nothing, and Bi's in Bi₂Se₃ by over half.", "The remaining notes are on the crystal's structure and ground state.", "The gap in r²SCAN+rVV10 is typically 20 to 30% too narrow, by our tests.", "With spin–orbit coupling a gap in r²SCAN+rVV10 is usually too narrow, so it needn't be nearer the real one than the gap without."], "caution": "The crystal's structure or ground state is in some doubt; see the notes after the results.", "structure": {"cell": {"a": 8.485, "c": 6.62}, "sites": [["Sr", "2a", 0, 0, 0], ["Al", "4d", 0, 0.5, 0.25], ["Te", "8h", 0.1869, 0.3479, 0]], "relaxed_in": "r²SCAN+rVV10", "starting_structure": "a calculated one from the Alexandria database"}, "values": {"sites": {"Sr": {"Vzz_1e21_V_per_m2": 11.4, "asymmetry": 0.0, "isotope": "87Sr", "quadrupole_coupling_size_MHz": 83.9, "highest_NQR_line_MHz": 14.0}, "Al": {"Vzz_1e21_V_per_m2": -0.183, "asymmetry": 0.0, "Vzz_axis": "along c", "isotope": "27Al", "quadrupole_coupling_size_MHz": 0.65, "highest_NQR_line_MHz": 0.195}, "Te": {"Vzz_1e21_V_per_m2": -22.8, "asymmetry": 0.29}}}, "ground_state": {"method": "r²SCAN+rVV10", "program": "dft", "energy_above_hull_meV_per_atom": 80, "magnetic_order": "none"}, "notes_on_the_results": {"notes": ["By Löwdin's projections, Al's p orbital along the axis of Vzz holds 0.58 electrons, and the two across it 0.63 each on average. These counts move charge from anions to cations, so they compare only between sites with like neighbours, and to about 0.03 electron. In our tests an imbalance of under 0.2 electron followed the gradient poorly.", "The remaining notes are on the crystal's structure and ground state.", "The crystal lies 80 meV per atom above another structure of this formula, one built by analogy with a form of BaAl₂Te₄, in space group P4/nbm."]}, "run_times": {"this_property": ["r²SCAN+rVV10 single point with electric field gradients (7 atoms, 192 k-points): 30 s on 4 vCPUs (Intel Xeon).", "r²SCAN+rVV10 single point (7 atoms, 192 k-points): 33 s on 4 vCPUs (Intel Xeon).", "Together these used 4.2 vCPU-minutes."]}}